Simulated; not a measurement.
{"formula": "V2PdC", "space_group": "P6_3/mmc", "property": "relaxed structure and formation energy", "method": {"name": "r²SCAN", "program": "dft", "known_error": "On alloys and other crystals with few anions or none in our tests, it missed measured formation enthalpies by 0.05 eV per atom and volumes by 1.5% on average. Its competing phases and elements may have used any of our builds. Put on one zero, their energies agreed within 0.13 meV per atom in nine of ten, but about one magnetic run in fifty ended in another state."}, "notes": ["A learned potential took the relaxation's first steps, and DFT finished it. No distortion of lower symmetry was looked for, except any that an order of spins or orbitals brings, so the crystal may be unstable against one.", "The hull is built from a list of measured and predicted phases of these elements, in the same method. Most of those were relaxed by a learned potential and then loosely by DFT, which in a few left the potential's cell as it was.", "In our tests the cohesive energies of 22 transition metals missed by 0.4 eV per atom on average, and a compound carries its elements' errors in proportion.", "The states at the Fermi level are averaged over about 0.1 eV.", "Our list of phases has no other structure of this formula, so none was compared."], "values": {"formation_energy_eV_per_atom": -0.483, "energy_above_hull_meV_per_atom": 23, "cohesive_energy_eV_per_atom": 5.75, "band_gap_eV": 0.0, "states_at_fermi_level_per_eV_per_atom": 0.75, "unenhanced_sommerfeld_coefficient_mJ_per_K2_per_mol_of_atoms": 1.76, "density_g_per_cm3": 7.8, "volume_Å3_per_atom": 11.72, "magnetic_order": "none", "dimensions_of_bonding": 3, "is_polar": false, "nearest_neighbours_Å": {"V–C": 2.0, "V–Pd": 2.72}, "neighbours": {"V": "3 C at 2.00 Å, 3 Pd at 2.72 Å and 9 V (3 at 2.77 and 6 at 2.88 Å)", "Pd": "6 V at 2.72 Å and 6 Pd at 2.88 Å [anticuboctahedron]", "C": "6 V at 2.00 Å [CV₆ octahedron]"}, "lowest_mixture_of_other_formulas": [{"formula": "VPd2", "space_group": "Immm", "share_of_atoms": 0.375, "formation_energy_eV_per_atom": -0.314, "structure_is_from": "the Materials Project"}, {"formula": "V6C5", "space_group": "P3_112", "share_of_atoms": 0.344, "formation_energy_eV_per_atom": -0.662, "structure_is_from": "the Materials Project"}, {"formula": "V2C", "space_group": "Pnma", "share_of_atoms": 0.281, "formation_energy_eV_per_atom": -0.572, "structure_is_by_analogy": true}], "energy_above_that_mixture_meV_per_atom": 23}, "structure": {"cell": {"a": 2.884, "c": 13.016}, "sites": [["V", "4f", "1/3", "2/3", 0.585], ["Pd", "2c", "1/3", "2/3", 0.25], ["C", "2a", 0, 0, 0]], "relaxed_in": "r²SCAN", "before_relaxation": {"source": "a calculated one, made by putting other elements into a structure from the Materials Project or the Crystallography Open Database and relaxing it with the learned potential PET-OMat", "space_group": "P6_3/mmc", "cell": {"a": 2.905, "c": 13.101}, "sites": [["V", "4f", "1/3", "2/3", 0.5847], ["Pd", "2c", "1/3", "2/3", 0.25], ["C", "2a", 0, 0, 0]]}}, "notes_on_the_results": {"notes": ["Through its 3 C, V shares edges with 3 V, and corners with 9 V (V–C–V 92 to 180°). That count leaves out Pd.", "The formation energy is relative to bcc V, fcc Pd (ferromagnetic in r²SCAN, unlike the real metal; the moments lower that metal by about 10 meV per Pd atom) and graphite.", "The V₂C in the mixture lies 9 meV per atom below a measured form, which is in space group Pbcn (COD 1533881).", "No lower state came from starting with parallel or opposed spins. The first, coarse run had moments, which died in the relaxation."]}, "run_times": {"relaxation_and_ground_state": ["The learned potential PET-OMat, first guess at the structure, which DFT may not use (8 atoms): 11 s on 4 vCPUs (Intel Xeon).", "r²SCAN single point, 11 runs: from 5 s (8 atoms, 432 k-points, spin-polarised, light settings) to 30 s (16 atoms, 216 k-points, spin-polarised, light settings) on 4 vCPUs, summing to 2.2 min.", "r²SCAN relaxation, 2 runs (8 atoms, 507 k-points, spin-polarised, 6 steps): 14 to 23 s each on 4 vCPUs (Intel Xeon 6975P-C).", "r²SCAN single point with band energies (8 atoms, 588 k-points, bands at 192 k-points): 19 s on 4 vCPUs (Intel Xeon Platinum 8488C).", "Together these used 13 vCPU-minutes."]}}